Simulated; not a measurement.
{"formula": "NbNiGe", "space_group": "Pnma", "property": "electric field gradients and quadrupole couplings", "method": {"name": "r²SCAN", "program": "our DFT code", "known_error": "In our tests on 74 crystals, 83 quadrupole couplings of various elements lay typically 10% from the measured ones, and within 25% four times in five, though small ones can be far off."}, "notes": ["The gradients are for atoms at rest. Vzz is the tensor's principal value of largest size. A coupling is the size of eQVzz/h, for the isotope's tabulated quadrupole moment Q (Stone, IAEA, INDC(NDS)-0833, 2021).", "The gradient at Ni is less sure than the known error says. In our repeats of gradients over 0.3 × 10²¹ V/m² that passed our other checks, our DFT code's and VASP's sizes differed by over a quarter at 17 of 48 sites of Ni and 12 of 44 of Ir, against 4% of all others."], "caution": "Some of these results are doubtful; see the notes after them.", "structure": {"cell": {"a": 6.295, "b": 3.756, "c": 7.173}, "sites": [["Nb", "4c", 0.0168, 0.25, 0.1768], ["Ni", "4c", 0.1592, 0.25, 0.5704], ["Ge", "4c", 0.2826, 0.25, 0.8847]], "relaxed_in": "r²SCAN", "starting_structure": "a calculated one from the Materials Project"}, "values": {"sites": {"Nb": {"Vzz_1e21_V_per_m2": 3.7, "asymmetry": 0.45, "Vzz_axis": "along b", "isotope": "93Nb", "quadrupole_coupling_size_MHz": 28.6, "highest_NQR_line_MHz": 4.69}, "Ni": {"Vzz_1e21_V_per_m2": 2.07, "asymmetry": 0.23, "isotope": "61Ni", "quadrupole_coupling_size_MHz": 8.12, "highest_NQR_line_MHz": 4.1}, "Ge": {"Vzz_1e21_V_per_m2": 4.48, "asymmetry": 0.03, "isotope": "73Ge", "quadrupole_coupling_size_MHz": 21.2, "highest_NQR_line_MHz": 3.54}}}, "ground_state": {"method": "r²SCAN", "program": "our DFT code", "energy_above_hull_meV_per_atom": 0, "magnetic_order": "none"}, "notes_on_the_results": {"notes": ["By Löwdin's projections, Nb's d orbitals hold 4.38 electrons, and dxy + dx²−y² − (dxz + dyz)/2 − dz² is +0.06, with z along the axis of Vzz. These counts move charge from anions to cations, so they compare only between sites with like neighbours, and to about 0.03 electron. A positive imbalance makes Vzz more positive, but uneven p orbitals, which aren't counted, often outweigh it.", "At Ni and Ge, a coarser mesh of k-points may change the gradient by up to a quarter, or by 0.04 × 10²¹ V/m² where it is small."]}, "run_times": {"this_property": ["Our DFT code, r²SCAN single point with electric field gradients, 2 runs (12 atoms): 9 s (540 k-points) and 16 s (1,120 k-points) on 16 vCPUs (AMD EPYC).", "Our DFT code, r²SCAN single point (12 atoms, 540 k-points): 14 s on 16 vCPUs (AMD EPYC).", "Together these used 10 vCPU-minutes."]}}